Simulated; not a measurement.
{"formula": "ZrVO4", "space_group": "P2/c", "property": "effective masses", "method": {"name": "r²SCAN+U without spin–orbit coupling or phonons, as the bare bands' conductivity masses, averaged over each edge's carriers at 300 K", "program": "The DFT code and BoltzTraP2 26.3.1"}, "notes": ["A carrier's mass is the harmonic mean over directions.", "The distance to the next band is the least at one k-point, among the states within 0.1 eV of the edge.", "The moments are held in their order, which a real crystal may have lost at 300 K. Another order, even of nearly the same energy, can halve or double a heavy mass.", "These masses can depend strongly on the U, and with the same U two codes differed by a quarter in one of our tests. Real carriers in such a crystal may hop as small polarons, which are left out.", "The remaining notes are on the crystal's structure and ground state.", "r²SCAN+U can choose the wrong magnetic order, or give one to a crystal that really has none.", "A U can give moments to a compound with one d electron that really has none, as it does the metal SrVO₃, and VO₂, whose ions really pair."], "caution": "Some of these results are doubtful; see the notes after them.", "structure": {"cell": {"a": 4.865, "b": 5.152, "c": 5.022, "beta": 97}, "sites": [["Zr", "2e", 0, 0.2387, 0.25], ["V", "2f", 0.5, 0.6964, 0.25], ["O", "4g", 0.2376, 0.0811, 0.5959], ["O", "4g", 0.2547, 0.4345, 0.9836]], "relaxed_in": "r²SCAN+U (U = 1 eV on V)", "starting_structure": "a calculated one from the Alexandria database"}, "values": {"electron_mass_mₑ": 7.9, "electron_masses_by_direction_mₑ": {"at 39° from the normal to the bc plane": 5.5, "at 39° from c": 8.3, "along b": 13}, "electron_density_of_states_mass_mₑ": 7.7, "effective_density_of_conduction_states_at_300_K_per_cm3": 5.4e+20, "distance_to_the_next_conduction_band_of_its_spin_eV": 0.0, "hole_mass_mₑ": 4.4, "hole_masses_by_direction_mₑ": {"at 11° from the normal to the bc plane": 2.3, "along b": 6.7, "at 11° from c": 10}, "hole_density_of_states_mass_mₑ": 4.7, "effective_density_of_valence_states_at_300_K_per_cm3": 2.6e+20, "distance_to_the_next_valence_band_of_its_spin_eV": 0.13}, "ground_state": {"method": "r²SCAN+U", "program": "dft", "energy_above_hull_meV_per_atom": 2, "magnetic_order": "antiferromagnetic"}, "notes_on_the_results": {"notes": ["The gap of these bands, 1.36 eV, is well under HSE06's, 2.93, but HSE06 can overstate the gaps of such compounds, so either may be the nearer.", "The magnetic cell is twice as large as the crystal's primitive cell. That folds the bands, so the next band can be the same one, brought from another wavevector."], "on_the_method": {"known_error": "We have no test on magnets or on bands as narrow as its electrons' and holes', whose masses depend strongly on the functional and the U, and whose real carriers often hop as small polarons."}}, "run_times": {"this_property": ["r²SCAN+U single point with band energies, 5 runs (24 atoms, 144 k-points, spin-polarised): from 38 s (bands at 65 k-points) to 94 s (bands at 320 k-points) on 16 vCPUs, summing to 6.3 min.", "BoltzTraP2, band interpolation and Boltzmann transport (24 atoms, 10 bands, 516 irreducible k-points): 11 s on 4 vCPUs (AMD EPYC).", "Together these used 1.7 vCPU-hours."]}}